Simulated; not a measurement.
{"formula": "K4TlNp3Se8", "space_group": "R-3m", "property": "Mössbauer parameters", "of": {"nucleus": "237Np"}, "method": {"name": "r²SCAN+rVV10", "program": "dft", "known_error": "In our tests its isomer shifts missed 6 measured ones by 6 mm/s on average, of a range of 92."}, "notes": ["The parameters are for atoms at rest. They are calculated with harder PAW data than usual. Velocities are for the γ ray of 59.54 keV. The coupling is eQVzz, for the ground level's tabulated quadrupole moment Q of +3886 mb (Stone, IAEA, INDC(NDS)-0833, 2021).", "The isomer shift is against NpAl₂, from the density at the nucleus by a straight line that is fitted to the measured shifts of 6 sites. So few sites, of which only one is in a metal, make the known error itself unsure. The one of Np(VI) was missed by 16 mm/s when it was left out of the fit. We haven't compared this nucleus's calculated couplings with measured ones.", "Spin–orbit coupling is left out, which can move the gradients at and beside Tl and Np. In our tests it moved some heavy elements' by next to nothing, and Bi's in Bi₂Se₃ by over half.", "The gradients are those of the magnetic state, whose order, uneven filling of the orbitals or slight distortion can give a site a gradient or an asymmetry that the structure's symmetry forbids.", "The remaining notes are on the crystal's structure and ground state.", "A partly filled 5f shell has several states in r²SCAN, and a calculation can end in one that is up to 0.1 eV per atom above the lowest, with another gap and another ranking of the magnetic orders.", "The ground state's moments on neptunium are the spins alone, without the orbital moments that spin–orbit coupling brings. The real moments on neptunium, and their order, may be quite different, or they may vanish.", "r²SCAN+rVV10 can give a metal moments that are too large, or that the real one lacks, and can choose the wrong order."], "caution": "The crystal's structure or ground state is in some doubt; see the notes after the results.", "structure": {"cell": {"a": 8.633, "c": 22.458}, "sites": [["K", "3a", 0, 0, 0], ["K", "9e", 0.5, 0, 0], ["Tl", "3b", 0, 0, 0.5], ["Np", "9d", 0.5, 0, 0.5], ["Se", "6c", 0, 0, 0.2368], ["Se", "18h", 0.1583, 0.8417, 0.097]], "relaxed_in": "r²SCAN+rVV10", "starting_structure": "a calculated one from the Alexandria database"}, "values": {"sites": {"Np": {"isomer_shift_mm_per_s": 11, "quadrupole_coupling_mm_per_s": null}}}, "ground_state": {"method": "r²SCAN+rVV10", "program": "dft", "energy_above_hull_meV_per_atom": 23, "magnetic_order": "antiferromagnetic", "kind_of_order_is_decided_in_this_method": false}, "notes_on_the_results": {"notes": ["At Np the calculation gives a quadrupole coupling eQVzz of +26.50 mm/s, from Vzz = +13.5 at 69° to its shortest bond (to Se) and η = 0.60, with Vzz in 10²¹ V/m².", "No quadrupole coupling is given as a value, since the f shell may be partly filled, and this calculation can't be relied on for which of its orbitals are filled.", "No hyperfine field is given, since at Np it usually comes mostly from the 5f electrons' orbital moment, which needs spin–orbit coupling.", "The remaining notes are on the crystal's structure and ground state.", "The magnetic order is undecided, since the states that were compared may fill their orbitals differently.", "The ground state's Fermi level lies about 0.4 eV below a gap of about 0.8 eV, with 4 holes between them for every 32 atoms. r²SCAN puts the filled 5f levels of neptunium too high and the empty ones too low, which can close a gap.", "Spin–orbit coupling takes the ground state's density of states at the Fermi level from 0.29 to 0.46 per eV per atom."]}, "run_times": {"this_property": ["r²SCAN+rVV10 single point with electric field gradients, 2 runs (32 atoms, spin-polarised, 800 eV cutoff): 17 min (64 k-points) and 25 min (108 k-points) on 32 vCPUs (Intel Xeon)."]}}